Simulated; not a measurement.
{"formula": "WSe2", "space_group": "P6_3/mmc", "property": "point defect", "of": {"defect": "interstitial W"}, "method": {"name": "HSE06 supercell at one k-point, with the atoms relaxed from where r²SCAN+rVV10 left them after a search in PBEsol, and corrected for its size, with r²SCAN+rVV10's changes of energy in a larger supercell of 114 atoms", "program": "VASP 6.6.1, with our DFT code for the band gap and the permittivities, and pydefect 0.10.1 for the correction", "known_error": "This sort of defect wasn't checked systematically, but donors' levels deeper than 0.1 eV were 0.3 eV from measured ones on average, and anion vacancies' 0.5 eV; those tests had no larger supercell and no relaxation in the hybrid."}, "notes": ["Charges from +5 to −2 were calculated, in a supercell of 54 atoms whose images lie 9.9 Å apart. There, at one mean-value k-point, away from Γ, VASP relaxed 30 defect structures with PBEsol, and then, with r²SCAN+rVV10, the best at each charge that the defect held. A relaxation stops, often at its first step in the second functional, once it is predicted to gain under 4 meV more in the first or 8 meV in the second, and that gain is counted. One that runs out of steps may have up to 50 meV left. The size correction (after Kumagai and Oba) uses a static permittivity of 6.4 to 14.6 by axis.", "Each charge's spin was chosen in PBEsol, at a k-point that splits degenerate levels, so a higher one may be the true one. Only the nearest neighbours are listed, so longer bonds may be left out.", "The remaining notes are on the crystal's structure and ground state.", "The gap in r²SCAN+rVV10 is typically 20 to 30% too narrow, by our tests."], "caution": "Some of these results are doubtful; see the notes after them.", "structure": {"cell": {"a": 3.3, "c": 13.149}, "sites": [["W", "2c", "1/3", "2/3", 0.25], ["Se", "4f", "1/3", "2/3", 0.6233]], "relaxed_in": "r²SCAN+rVV10", "starting_structure": "a measured one from the Crystallography Open Database"}, "values": {"host_band_gap_eV": 1.52, "stable_charges": null, "transition_levels": [{"charges": "+3/+1", "above_valence_band_eV": null, "below_conduction_band_eV": null}, {"charges": "+1/-1", "above_valence_band_eV": null, "below_conduction_band_eV": null}, {"charges": "-1/-2", "above_valence_band_eV": 1.34, "below_conduction_band_eV": 0.18}]}, "ground_state": {"method": "r²SCAN+rVV10", "program": "our DFT code", "energy_above_hull_meV_per_atom": 0, "magnetic_order": "none"}, "notes_on_the_results": {"notes": ["VASP then relaxed the perfect cell and seven of the defect's structures in HSE06, on the same lattice but without dispersion forces. The perfect cell's atoms moved by up to 0.02 Å, which gained 0.13 eV, and the defect's structures were given the same moves beforehand. The valence-band top is the perfect cell's highest level, moved by r²SCAN's step from its k-point to the true top. The gap of 1.52 eV is HSE06's by our DFT code on r²SCAN's structure, plus the 0.02 eV by which relaxing widened it at the cell's k-point. These values leave out spin–orbit coupling, which narrows the ground state's gap by 0.08 eV.", "The study in r²SCAN has these doubts. The closed shell at a charge of +2 came out unstable beside a stable open one, from whose structure it wasn't started. So a lower form or spin of it may have been missed, and its energy and levels aren't settled. The closed shell at a charge of 0 came out unstable beside a stable open one, from whose structure it wasn't started. So a lower form or spin of it may have been missed, and its energy and levels aren't settled. That charge may be the lowest in mid-gap, so the energy there isn't settled. The hybrid started only from its structures, so a level beside a charge of +2 and 0 isn't settled here either.", "With r²SCAN+rVV10, VASP also relaxed the states that are stable or nearly so in a larger supercell, of 114 atoms whose images lie 14.4 Å apart, and corrected them likewise. That changed their energies by +0.40 eV at +3, +0.09 eV at +2, +0.17 eV at +1, −0.04 eV at 0, −0.32 eV at −1 and −0.42 eV at −2. HSE06 wasn't run in that cell, and its energies at those charges are given the same changes. A still larger cell might move a level by up to as much again, either way.", "As the Fermi level rises through the gap, the defect's charge seems to go from +3 to +1, then −1, then −2. (+3/+1) isn't settled, and came out 0.60 eV above the valence-band top and 0.92 eV below the conduction-band bottom. It takes more than one electron at once (negative U), and there the charge +2 lies 0.45 eV higher. (+1/−1) isn't settled, and came out 0.91 eV above the valence-band top and 0.61 eV below the conduction-band bottom. It takes more than one electron at once (negative U), and there the charge 0 lies 0.39 eV higher. (−1/−2) lies 1.34 eV above the valence-band top and 0.18 eV below the conduction-band bottom.", "Counting from the valence-band top, the study from r²SCAN+rVV10's energies, in HSE06's gap of 1.50 eV on r²SCAN's structure, has (+3/+1) at 0.49 eV; (+1/−1) at 0.87 eV; (−1/−2) at 1.26 eV. Not all of that study's levels are settled.", "At a charge of +3, with three unpaired electrons and 80% of the atoms' spin on one W, it has 6 Se at 2.56 Å. At a charge of +1, with one unpaired electron and 52% of the atoms' spin on one W, it has 3 Se at 2.24 to 2.54 Å and 2 W at 2.50 Å, and one Se atom has moved 1.2 Å away from it. At a charge of −1, with one unpaired electron and 72% of the atoms' spin on four W, it has 1 W at 2.27 Å and 4 Se at 2.37 to 2.74 Å, and 2 Se atoms have moved 0.8 Å away from it. At a charge of −2, it has 1 W at 2.23 Å and 2 Se at 2.39 Å, and 3 Se atoms have moved 0.6 to 0.7 Å away from it.", "At a charge of 0 it can rearrange, but the best such structure that was found misses being stable by 0.39 eV where it comes nearest: it has 4 Se at 2.33 to 2.39 Å.", "The defect's own relaxation in HSE06 gained 0.12 eV at +4, 0.00 eV at +3, 0.01 eV at +2, 0.01 eV at +1, 0.02 eV at 0, 0.02 eV at −1 and 0.03 eV at −2.", "The following capture's numbers are only for information, and aren't settled, since one of its two states isn't counted as stable. At a charge of 0 the defect can capture an electron from the conduction-band bottom, which frees 1.00 eV. The atoms then rearrange, by 51.5 amu^½ Å in mass-weighted distance, and give 0.45 eV to phonons, so the emission peaks at 0.56 eV. An atom moves by 1.5 Å or more, so that distance is too long if a like site lies nearer. By the forces that set off that motion, the phonons' mean energy is 8 meV, and so the Huang–Rhys factor is 58. That makes the band 0.14 eV wide at half its height in the cold, and 0.36 eV at 300 K. The two states' parabolas cross 0.17 eV up, which is the classical barrier to capture without light. Any error in HSE06's gap passes into these energies. This capture is at the level (0/−1), 0.52 eV above the valence-band top and 1.00 eV below the conduction-band bottom. That isn't among the levels above, since the state at a charge of 0 misses being stable by 0.39 eV where it comes nearest. In that state, it has 4 Se at 2.33 to 2.39 Å.", "Where W has a partly filled d or f shell, its levels are less sure, since its starting structures and spins are r²SCAN's, and a hybrid too can misplace such a shell. That near the conduction-band bottom, and at so high a charge, (−1/−2) may not lie in the gap at all, given the error of the correction for the cell's size."]}, "run_times": {"this_property": ["Our DFT code, r²SCAN single point, 2 runs (6 atoms): 4 s (363 k-points) and 6 s (98 k-points) on 4 vCPUs.", "Our DFT code, r²SCAN single point with band energies, 3 runs (6 atoms): from 4 s (98 k-points, bands at 27 k-points) to 15 s (243 k-points, bands at 4 k-points) on 4 vCPUs, summing to 28 s.", "Our DFT code, HSE06 single point with band energies (6 atoms, 128 k-points, bands at 3 k-points): 21 s on 16 vCPUs (AMD EPYC).", "Our DFT code, r²SCAN DFPT Γ-point phonons, permittivity and Born charges with their ground state (6 atoms, 128 k-points, 128-point k-mesh for the density and further k-points of its own for the field's response): 44 s on 4 vCPUs (AMD EPYC 9R45).", "pydefect, finite-size charge corrections, 45 runs: 2 to 4 s each on 4 vCPUs, summing to 1.8 min.", "Its runs, timed or not, include those on the perfect crystal, and the semilocal search for the defect's structures."]}}